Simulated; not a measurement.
{"title": "A matched pair for the selective deposition of Ru: Ru(tmm)(CO)₃, with SiMe₃(NMe₂) as the inhibitor, on Ru(0001) and on fluorinated Si₃N₄", "precursor": "Ru(tmm)(CO)₃ [tricarbonyl(trimethylenemethane)ruthenium]", "inhibitor": "SiMe₃(NMe₂) [(dimethylamino)trimethylsilane]", "co-reactant": "H₂ [hydrogen]", "series": ["Selective deposition: Ru(tmm)(CO)₃ [tricarbonyl(trimethylenemethane)ruthenium], after SiMe₃(NMe₂) [(dimethylamino)trimethylsilane], on two surfaces. The first is bare Ru(0001), and the second is each member in turn"], "method": "Plane-wave PAW DFT, on periodic slabs. Learned potentials quenched any glass and proposed the poses and paths, and r²SCAN+rVV10 refined the lowest, so it gives the structures, bond lengths and charges. The other functionals' energies are single points on those structures, with hybrids only where the slab has a gap. A lower pose or path may exist, and only a few sorts of first reaction were searched. On a layer those were up to three sorts at what is left of the surface, and one attack on the inhibitor.", "known_errors": "Such calculations failed our test of whether they predict a measured selectivity. A kinetic rule, which we fixed beforehand, turned their energies into a call of growth on one surface, on the other, or with no selectivity. It was right for 22 of 50 published cases (44%), where always saying “no selectivity” is right for 25. Of the 25 selective cases it got 6 and had 3 backwards, and it called 9 of the other 25 selective. Where all the functionals agreed it was right for 19 of 38. On 24 further cases it got 11, as does that same guess. This tests the slabs, the energies and that rule together, and says nothing of any one energy's accuracy. The simpler comparisons of rates that are given here weren't tested themselves, and neither they nor the methods' agreement should be read as a forecast of whether or where a film grows. Each surface is one small, ideal patch, which is taken to stay as it is. A rate is that of the most reactive site that was found, however scarce, so a face with few such sites can seem as reactive as one with many. Steps, grain boundaries, dirt, later reactions, the precursor's decomposition in the gas and the growth of nuclei are left out, so a ratio of first steps' rates isn't a film's selectivity. This method's transition states missed our check against measurements: r²SCAN+rVV10 put 18 of 19, mostly of small molecules on silicon and metals, lower against the gas than experiments do, and was off by 0.38 eV on average (76% of their mean size, or 3.7 decades in a rate at 250 °C), and rev-vdW-DF2 by 0.30 eV (59%). A second check judged r²SCAN+rVV10's mean errors by pass marks that we fixed beforehand. Its measurements are mostly of small molecules, and its desorptions mostly of weakly bound ones, near 200 K. The 55 free-energy barriers to desorption from metals were 22% off, mostly too high, which passes, but is no better than guessing one value for all (rev-vdW-DF2 was 30% off, mostly too low, and misses). Without Au and Ag r²SCAN+rVV10's error is 32%, which would miss. The 31 on bare oxides and graphite were 18% off, which passes (rev-vdW-DF2 was 29% off, and misses). The 20 prefactors of desorption were 1.5 decades off, mostly too high, which only just passes, but is no better than guessing one value for all. The 16 free-energy barriers to a first reaction on metals were 26% off, mostly too low, which misses (rev-vdW-DF2 was 26% off, mostly too low, and misses). The 14 free-energy barriers to a layer's decomposition on metals were 51% off, mostly too high, which misses, and is no better than guessing one value for all (rev-vdW-DF2 was 50% off, and misses). The worst was four times too high, in a perfect layer that left its fragments no free site, and 3 more layers gave no value. The 10 chances that a precursor reacts at a collision were 4.2 decades off, too high in 8, which misses, and is no better than guessing one value for all (rev-vdW-DF2 was 4.0 decades off, too high in 8, and misses). About half of those references are our estimates from the dose that saturates a face, whereas the calculation is for its best site. The 12 chances that H₂ or CH₄ reacts at a collision with a metal were 1.6 decades off, too high in 12, which passes (rev-vdW-DF2 was 1.0 decades off, too high in 10, and passes). The 43 full layers' densities were 27% off, which misses. On metals the outcome was right for 42 of 43 molecules that react on heating, and 18 of 27 that leave whole, which misses. Another 5 of its slowest cases hadn't ended. No rate was checked for a precursor of Mo, Ru or Hf, on a native oxide, or for any precursor on a layer. The fluorinated Si₃N₄ slab isn't in its lowest form. The values here count from the slab as it was prepared, unless they say otherwise.", "definitions": "Energies are electronic ones, in eV, with no zero-point term. A binding energy, a top and a reaction energy count from the surface and the molecule apart, and are negative where they lie lower. A reaction's top is its highest saddle, or what stands in for one, and its products may lie higher still. Its barrier is that top above the whole molecule's bound state, as it's given. No barrier was searched between that state and the gas or a path's start, so the desorption barrier is taken as the binding's size. A reaction's values are those of the site where its path was followed, and its product may lie lower at another. A table of the fastest reaction's rates takes each method's own fastest at each temperature. But on a layer each reaction's way in from the gas was followed too, and gives the top where it's the harder step. A layer's loss counts from the intact layer, with any co-reactant apart. It's that of one of the better-held molecules, so a weaker one may go sooner, and the last ones later. A method that has no value for it is given r²SCAN+rVV10's in the fates. Those and the uptakes are a freshly dosed layer's, before any co-reactant. A star marks what is bound to the surface, and ·H a molecule or ligand that has taken up a hydrogen.", "rates": {"about": "Rates are by transition-state theory, from each named method's energies on r²SCAN+rVV10's structures, with a value for each temperature. The spread is the range of the methods' logarithms. rev-vdW-DF2 and optB88-vdW are close kin, so their agreement shows little. Gases are ideal, with their translation, rigid rotation, symmetry number and spin. Calculated vibrations are r²SCAN+rVV10's harmonic ones, of the whole molecule and of the surface's light atoms that it engages. A small imaginary one counts as real, and any under 50 cm⁻¹ is raised to that. Estimated vibrations come from a rule of ours, which turns a gas's rigid motions into soft vibrations and is fitted to calculated ones, so their prefactors are only typical ones. On 919 calculated states, most of them outside that fit, it misses the free energy's thermal part by 12% on average (about 13-fold in a rate at 280 °C), and by far more with bulky ligands, so it's shifted to match a like calculated state where there is one. For a bulky precursor that is bonded or reacting on an insulator's layer, that shift instead comes from fits of ours to how tightly its structure is held, made on about 4,000 calculated states. With each face left out in turn, they miss those states' thermal part by 5% on average (about threefold in a rate at 250 °C). They're less sure in the most crowded states, and at a top that is no saddle. On a conductor's layer the same fits are used, and are less sure, since they were made on insulators. They're corrected there by half of their mean miss on the clean face, for that precursor or else for others. Every site is taken to cover 0.2 nm², to match the calculated one, to ignore its neighbours and to trap each molecule that strikes it while it's empty. Desorption follows from that by detailed balance. “At once” marks a constant over kT/h, about 10¹³ s⁻¹, where this theory fails and no spread is given. A reaction's rate is how fast an unreacted site is converted for good, if that were its only reaction. A product can fall back until its by-product leaves, or until a further step uses it up, which is assumed to take a second. Only the time that a site spends unreacted is counted, unless a reaction's note says otherwise, so a rate can exceed that step's. A layer's group that leaves as a molecule counts as lost only once it's in the gas. An H atom that splits off an arriving molecule on a metal is assumed not to return. The rate includes the wait for a molecule, so it can't exceed the collisions, and methods that all reach that limit may still differ on the barrier. Tunnelling, other conformers and a weakly bound molecule's free gliding are left out, so the spread isn't the whole error. These are single steps on an ideal face, and not rates of growth.", "celsius": [150, 250, 350], "pressures_Pa": {"precursor": 10, "inhibitor": 100, "co-reactant": 100}}, "surfaces": {"Ru(0001)": {"is": "bare Ru(0001)", "work_function_eV": {"r²SCAN+rVV10": 5.15}}, "fluorinated Si₃N₄": {"is": "amorphous Si₃N₄ with 4.3 F and 4.3 NH per nm²", "note": "This is one patch of 1.2 nm² of one glass, whose sites differ from each other and from other patches'. Its top has tetrahedra that share an edge, which may be unusually reactive.", "slab's_band_edges_from_the_vacuum_eV": {"r²SCAN+rVV10": {"highest_filled": -6.24, "lowest_empty": -2.17}, "HSE06-D3(BJ)": {"highest_filled": -6.92, "lowest_empty": -1.94}}}}, "precursor_on_the_clean_surfaces": {"Ru(0001)": {"cell": "1.01 nm², 64 atoms before the gas, 3×3 k-points and 540 eV", "doubts": ["Some of these results are doubtful; see the notes after them."], "whole_molecule": {"held_by": "10 bonds between its C and the face's Ru, 3 bonds between its Ru and the face's Ru and 1 bond between its O and the face's Ru", "shortest_distances_Å": {"its C to the face's Ru": 2.0, "its Ru to the face's Ru": 2.66, "its O to the face's Ru": 2.19}, "its_most_stretched_bond": "Ru–C, by 61%", "bader_charge_of_the_bound_molecule_e": -1.39, "binding_energy_eV": {"r²SCAN+rVV10": -4.17, "rev-vdW-DF2": -3.54, "optB88-vdW": -3.2, "spread": "0.97 eV (23%)"}, "vibrations": "calculated", "desorption": {"log10_prefactor_per_second_at_250_C": 18.9, "log10_rate_constant_per_second": {"r²SCAN+rVV10": [-32.3, -22.5, -15.8], "rev-vdW-DF2": [-24.7, -16.3, -10.7], "optB88-vdW": [-20.7, -13.1, -8.0], "spread": [11.6, 9.4, 7.8]}}}, "fastest_reaction_by_r²SCAN+rVV10_at_250_C": {"equation": "Ru(tmm)(CO)₃ → C₇H₅O₃Ru* + H*, by C–H scission", "doubts": ["Its top is the highest structure on the lowest way through all that DFT's search calculated, and may be no true saddle.", "Some of these results are doubtful; see the notes after them."], "sort": "scission of one of its C–H bonds", "lengths_at_its_top_Å": {"C–H, parting": 1.57}, "bader_charge_of_the_gas's_atoms_at_its_end_e": -1.74, "reaction_energy_eV": {"r²SCAN+rVV10": -4.55, "rev-vdW-DF2": -3.88, "optB88-vdW": -3.49, "spread": "1.06 eV (23%)"}, "vibrations": "calculated", "log10_prefactor_per_second_at_250_C": 13.1, "notes_on_the_results": {"doubts": ["An approximate top stands in for its transition state, so its rate is rough."]}}, "other_reactions": [{"equation": "Ru(tmm)(CO)₃ → Ru(tmm)(CO)₂* + CO*", "doubts": ["Some of these results are doubtful; see the notes after them."], "r²SCAN+rVV10": {"reaction_energy_eV": -4.26}, "notes_on_the_results": {"doubts": ["At 250 °C its product mostly falls back.", "Its top has no imaginary vibration among the atoms that were moved, so it's very flat, or needs more of the face to move.", "Its reaction energy is that of a lower form of the product, to which no way was calculated."]}}], "notes_on_the_results": {"doubts": ["The bound molecule has a bond far longer than in the gas (Ru–C, by 61%), so it's only loosely called whole. Its binding, and the barriers that count from it, are those of a molecule that has already opened or partly come apart."]}}, "fluorinated Si₃N₄": {"whole_molecule": {"held_by": "1 hydrogen bond between its O and the face's H", "shortest_distances_Å": {"its O to the face's H": 2.23}, "bader_charge_of_the_bound_molecule_e": 0.02, "binding_energy_eV": {"r²SCAN+rVV10": -0.68, "rev-vdW-DF2": -0.59, "optB88-vdW": -0.82, "HSE06-D3(BJ)": -0.77, "ωB97M-V": -0.73, "spread": "0.23 eV (34%)"}, "vibrations": "calculated", "desorption": {"log10_prefactor_per_second_at_250_C": 17.1, "log10_rate_constant_per_second": {"r²SCAN+rVV10": [10.4, 11.7, 12.5], "rev-vdW-DF2": [11.4, 12.5, "at once"], "optB88-vdW": [8.7, 10.3, 11.4], "HSE06-D3(BJ)": [9.3, 10.8, 11.8], "ωB97M-V": [9.7, 11.2, 12.1], "spread": [2.7, 2.2, null]}}}, "fastest_reaction_by_r²SCAN+rVV10_at_250_C": {"equation": "N–H* + Ru(tmm)(CO)₃ → N–Ru(CO)₃(tmm·H)*", "doubts": ["Some of these results are doubtful; see the notes after them."], "sort": "addition of the face's N–H to its tmm ligand and its Ru", "lengths_at_its_top_Å": {"N–H, parting": 1.03, "H–C, forming": 2.06, "Ru–N, forming": 2.86}, "bader_charge_of_the_gas's_atoms_at_its_end_e": 0.57, "reaction_energy_eV": {"r²SCAN+rVV10": -0.64, "rev-vdW-DF2": -0.51, "optB88-vdW": -0.75, "HSE06-D3(BJ)": -0.7, "ωB97M-V": -0.74, "spread": "0.24 eV (38%)"}, "vibrations": "calculated", "log10_prefactor_per_second_at_250_C": 12.4, "notes_on_the_results": {"doubts": ["Its saddle is very loose, or another motion's.", "Its reaction energy is that of a lower form of the product, to which no way was calculated."]}}, "other_reactions": [{"equation": "Ru(tmm)(CO)₃ → Ru(tmm)(CO)₂* + CO", "r²SCAN+rVV10": {"reaction_energy_with_the_by_product_in_the_gas_eV": 0.9}}, {"equation": "Ru(tmm)(CO)₃ → RuC₇H₆O₃*, with new covalent bonds", "r²SCAN+rVV10": {"reaction_energy_eV": -0.21}}]}}, "inhibitor_on_the_clean_surfaces": {"Ru(0001)": {"cell": "1.01 nm², 64 atoms before the gas, 3×3 k-points and 510 eV", "whole_molecule": {"held_by": "1 bond between its N and the face's Ru", "shortest_distances_Å": {"its N to the face's Ru": 2.35}, "its_most_stretched_bond": "Si–N, by 5%", "bader_charge_of_the_bound_molecule_e": 0.03, "binding_energy_eV": {"r²SCAN+rVV10": -1.45, "rev-vdW-DF2": -1.1, "optB88-vdW": -1.15, "spread": "0.35 eV (24%)"}, "vibrations": "calculated", "desorption": {"log10_prefactor_per_second_at_250_C": 18.7, "log10_rate_constant_per_second": {"r²SCAN+rVV10": [1.7, 5.0, 7.2], "rev-vdW-DF2": [5.9, 8.4, 10.0], "optB88-vdW": [5.3, 7.9, 9.6], "spread": [4.2, 3.4, 2.8]}}}, "fastest_reaction_by_r²SCAN+rVV10_at_250_C": {"equation": "SiMe₃(NMe₂) → C₅H₁₄NSi* + H*, by C–H scission", "doubts": ["Some of these results are doubtful; see the notes after them."], "sort": "scission of one of its C–H bonds", "lengths_at_its_top_Å": {"C–H, parting": 1.45}, "bader_charge_of_the_gas's_atoms_at_its_end_e": -0.6, "reaction_energy_eV": {"r²SCAN+rVV10": -2.25, "rev-vdW-DF2": -1.81, "optB88-vdW": -1.68, "spread": "0.57 eV (25%)"}, "vibrations": "calculated", "log10_prefactor_per_second_at_250_C": 12.0, "notes_on_the_results": {"doubts": ["Its reaction energy is that of a lower form of the product, to which no way was calculated."]}}, "other_reactions": [{"equation": "SiMe₃(NMe₂) → SiMe₃* + NMe₂*", "doubts": ["Some of these results are doubtful; see the notes after them."], "r²SCAN+rVV10": {"reaction_energy_eV": -2.14}, "notes_on_the_results": {"doubts": ["No path was found.", "On its path the molecule comes near its periodic image, so the values include that contact.", "Its reaction energy is that of a lower form of the product, to which no way was calculated."]}}]}, "fluorinated Si₃N₄": {"whole_molecule": {"held_by": "1 hydrogen bond between its N and the face's H", "shortest_distances_Å": {"its N to the face's H": 2.03}, "bader_charge_of_the_bound_molecule_e": 0.05, "binding_energy_eV": {"r²SCAN+rVV10": -0.76, "rev-vdW-DF2": -0.7, "optB88-vdW": -0.91, "HSE06-D3(BJ)": -0.85, "ωB97M-V": -0.82, "spread": "0.21 eV (28%)"}, "vibrations": "calculated", "desorption": {"log10_prefactor_per_second_at_250_C": 18.0, "log10_rate_constant_per_second": {"r²SCAN+rVV10": [10.3, 11.8, 12.8], "rev-vdW-DF2": [11.0, 12.4, "at once"], "optB88-vdW": [8.5, 10.4, 11.6], "HSE06-D3(BJ)": [9.3, 10.9, 12.1], "ωB97M-V": [9.6, 11.2, 12.3], "spread": [2.5, 2.0, null]}}}, "fastest_reaction_by_r²SCAN+rVV10_at_250_C": {"equation": "N–H* + SiMe₃(NMe₂) → N–SiMe₃* + HNMe₂", "sort": "exchange of its NMe₂ with the face's N–H", "lengths_at_its_top_Å": {"N–H, parting": 1.86, "H–N, forming": 1.04, "Si–N, forming": 2.43}, "reaction_energy_with_the_by_product_in_the_gas_eV": {"r²SCAN+rVV10": -0.49, "rev-vdW-DF2": -0.46, "optB88-vdW": -0.57, "HSE06-D3(BJ)": -0.66, "ωB97M-V": -0.55, "spread": "0.20 eV (41%)"}, "desorption_barrier_of_the_by_product_eV": {"r²SCAN+rVV10": 0.45, "rev-vdW-DF2": 0.39, "optB88-vdW": 0.55, "HSE06-D3(BJ)": 0.48, "ωB97M-V": 0.49, "spread": "0.16 eV (36%)"}, "vibrations": "calculated", "log10_prefactor_per_second_at_250_C": 11.7}, "other_reactions": [{"equation": "SiMe₃(NMe₂) → SiMe₃* + NMe₂*, opening one of the face's Si–N bonds", "doubts": ["Some of these results are doubtful; see the notes after them."], "r²SCAN+rVV10": {"reaction_energy_eV": -0.77}, "notes_on_the_results": {"doubts": ["At 250 °C its product mostly falls back.", "One of its bonds parts where no saddle was located, so its saddle is that of another stage."]}}]}}, "inhibitor_layers": {"Ru(0001)": {"form": "a layer of SiC₅H₁₄N from SiMe₃(NMe₂), held by C–Ru and N–Ru bonds (SiMe₃(NMe₂) → SiC₅H₁₄N* + ½ H₂)", "molecules_in_the_cell": 3, "molecules_per_nm2": 1.9, "height_Å": 5.4, "bonds_to_the_face": {"C–Ru": {"for_each_molecule": 3.0, "mean_Å": 2.33}, "N–Ru": {"for_each_molecule": 1.0, "mean_Å": 2.34}}, "share_of_the_face_hidden_from_above": 0.8, "widest_opening_from_above_Å": 1.8, "widest_opening_with_one_missing_Å": 7.6, "energy_of_adding_the_first_eV": {"r²SCAN+rVV10": -1.65, "rev-vdW-DF2": -1.35, "optB88-vdW": -1.29, "spread": "0.36 eV (22%)"}, "loss_by_heat": {"equation": "C₅H₁₄NSi* → CH₂* + C₄H₁₂NSi*", "doubts": ["Only the scission of one of each molecule's Si–C bonds was searched. Its other bonds may part far sooner.", "Some of these results are doubtful; see the notes after them."], "reaction_energy_eV": {"r²SCAN+rVV10": -0.73, "rev-vdW-DF2": -0.68, "optB88-vdW": -0.59, "spread": "0.14 eV (19%)"}, "vibrations": "calculated and estimated", "log10_rate_of_crossing_its_top_per_molecule_per_second": {"r²SCAN+rVV10": [10.1, 10.6, 11.0], "rev-vdW-DF2": [10.3, 10.8, 11.1], "optB88-vdW": [9.4, 10.1, 10.5], "spread": [0.9, 0.7, 0.6]}, "notes_on_the_results": {"doubts": ["By r²SCAN+rVV10 at 250 °C its product mostly falls back, so its rate of crossing is an upper limit on its decomposing by this path.", "Another proposed path, which might be lower, came to nothing in DFT.", "In C₅H₁₄NSi* → CH₂* + C₄H₁₂NSi* nothing was followed to the gas. Its products were reached by no joined path, and may still lie far above their lowest places. So the molecule may decompose nearly as fast as it crosses that top.", "Its reaction energy is that of a lower form of the product, to which no way was calculated."]}}, "loss_by_H₂": {"equation": "C₅H₁₄NSi* + H₂ → SiMe₃(NMe₂) + H*", "doubts": ["Some of these results are doubtful; see the notes after them."], "reaction_energy_with_the_by_product_in_the_gas_eV": {"r²SCAN+rVV10": 0.61, "rev-vdW-DF2": 0.45, "optB88-vdW": 0.54, "spread": "0.16 eV (26%)"}, "vibrations": "calculated", "log10_rate_per_molecule_per_second": {"r²SCAN+rVV10": [-1.6, 2.5, 4.5], "rev-vdW-DF2": [1.6, 3.6, 3.9], "optB88-vdW": [2.0, 3.4, 3.5], "spread": [3.6, 1.1, 1.0]}, "notes_on_the_results": {"doubts": ["Its path passes through a minimum at -1.14 eV in r²SCAN+rVV10, and its rate includes the wait there, with another state's vibrations standing in for that minimum's.", "This is of H₂'s binding. The face has rearranged under the bound molecule, in that 2 of its Ru–C and 1 of its Ru–H bonds parted. The binding includes that, and no barrier to it was searched for.", "This is of H₂'s binding. The bound molecule has a bond far longer than in the gas (H–H, by 31%), so it's only loosely called whole.", "The layer is crowded, in that its weakest molecule gains 0.4 eV less than a lone one in r²SCAN+rVV10. Any one molecule's loss can relieve that, so a fast loss may only thin the layer."]}}}, "fluorinated Si₃N₄": {"form": "a layer of SiC₃H₉ and C₂H₆N from SiMe₃(NMe₂), held by Si–N bonds, in which each molecule has opened one of the face's own bonds (SiMe₃(NMe₂) → SiC₃H₉* + C₂H₆N*)", "doubts": ["Some of these results are doubtful; see the notes after them."], "molecules_in_the_cell": 1, "molecules_per_nm2": 0.9, "height_Å": 4.2, "bonds_to_the_face_of_its_largest_fragment": {"Si–N": {"for_each_molecule": 1.0, "mean_Å": 1.75}}, "share_of_the_face_hidden_from_above": 0.42, "widest_opening_from_above_Å": 6.5, "face's_protons_left_in_the_cell": {"N–H": 5}, "energy_of_adding_the_first_eV": {"r²SCAN+rVV10": -0.82, "rev-vdW-DF2": -0.73, "optB88-vdW": -0.99, "HSE06-D3(BJ)": -0.87, "ωB97M-V": -0.89, "spread": "0.26 eV (32%)"}, "notes_on_the_results": {"doubts": ["By r²SCAN+rVV10 this form wouldn't be taken up in 100 s at 100 Pa and then stay for a second, between 100 and 300 °C, so the layer may not form.", "The layer that we call full hides 42% of the face, not counting the face's own groups, and has an opening 6.5 Å wide. Molecules in another form might fill that."]}}}, "precursor_on_a_full_layer": {"Ru(0001)": {"note": "These take the layer as given, though r²SCAN+rVV10 doesn't show it to stay at 150 or 250 or 350 °C.", "cell": "1.57 nm², with 163 atoms in the slab and its layer, 2×2 k-points and a cutoff of 540 eV", "not_searched": ["No attack on the inhibitor was searched, since none of the usual sorts suits it and this precursor."], "whole_molecule": {"held_by": "no bond or hydrogen bond, going by distances", "shortest_distances_Å": {"its O to an inhibitor's H": 2.4}, "height_of_its_Ru_above_the_undisturbed_layer's_highest_heavy_atom_Å": 2.3, "bader_charge_of_the_bound_molecule_e": -0.02, "binding_energy_eV": {"r²SCAN+rVV10": -0.45, "rev-vdW-DF2": -0.33, "optB88-vdW": -0.55, "spread": "0.22 eV (49%)"}, "vibrations": "estimated", "desorption": {"log10_rate_constant_per_second": {"r²SCAN+rVV10": ["at once", "at once", "at once"], "rev-vdW-DF2": ["at once", "at once", "at once"], "optB88-vdW": [12.3, "at once", "at once"]}}}, "notes_on_the_results": {"doubts": ["The whole precursor binds more strongly once it has entered between the inhibitors, which is listed as a reaction."]}}, "fluorinated Si₃N₄": "It wasn't calculated, since this layer isn't shown to stay at any of these temperatures, by any of the methods."}, "precursor_on_a_layer_with_one_molecule_missing": {"Ru(0001)": {"note": "These take the layer as given, though r²SCAN+rVV10 doesn't show it to stay at 150 or 250 or 350 °C.", "cell": "1.57 nm², with 142 atoms in the slab and its layer, 2×2 k-points and a cutoff of 540 eV", "not_searched": ["No further reaction was searched, since in the learned potential the precursor reacts freely with the face itself."], "whole_molecule": {"held_by": "bonding of its C to the face's Ru, bonding of its Ru to the face's Ru and bonding of its O to the face's Ru", "shortest_distances_Å": {"its Ru to the face's Ru": 2.62, "its C to the face's Ru": 1.95}, "height_of_its_Ru_above_the_undisturbed_layer's_highest_heavy_atom_Å": -2.3, "bader_charge_of_the_bound_molecule_e": -1.38, "binding_energy_eV": {"r²SCAN+rVV10": -3.9, "rev-vdW-DF2": -3.33, "optB88-vdW": -3.19, "spread": "0.71 eV (18%)"}, "vibrations": "estimated", "desorption": {"log10_prefactor_per_second_at_250_C": 19.0, "log10_rate_constant_per_second": {"r²SCAN+rVV10": [-27.3, -18.4, -12.4], "rev-vdW-DF2": [-20.4, -12.9, -7.8], "optB88-vdW": [-18.8, -11.6, -6.7], "spread": [8.5, 6.8, 5.7]}}}, "fastest_reaction_by_r²SCAN+rVV10_at_250_C": {"equation": "Ru(tmm)(CO)₃ → Ru(tmm)(CO)₂* + CO*", "doubts": ["Some of these results are doubtful; see the notes after them."], "sort": "scission of its Ru–CO bond", "reaction_energy_eV": {"r²SCAN+rVV10": -3.65, "rev-vdW-DF2": -2.98, "optB88-vdW": -2.99, "spread": "0.67 eV (18%)"}, "vibrations": "estimated", "notes_on_the_results": {"doubts": ["Its energy rises all the way to its products, with no transition state. By r²SCAN+rVV10 at 250 °C its product mostly falls back, so its rate rests on the assumed further step, and would be higher if that is quicker, as when its parts move apart on the metal or one of them desorbs."]}}}, "fluorinated Si₃N₄": "It wasn't calculated, since this layer isn't shown to stay at any of these temperatures, by any of the methods."}, "comparison": {"about": "These are calculated steps on ideal slabs, and no forecast of whether or where a film grows, even where the methods agree. A rule that we built on such steps called 22 of 50 published cases of selective deposition rightly (44%), where always saying “no selectivity” gets 25. What follows comes from the same states as the rates above. The precursor's uptake is how often an empty site gains it for at least a second. Where the bound molecule stays that long, every collision is assumed to count, less any that a calculated saddle before that state turns back. Otherwise it's the collisions times the chance of its likeliest reaction that leaves its central atom there. It has a range where a product can fall back or carry that atom off, or where the whole molecule, if it ignored its neighbours, would fill most sites but leaves within a second, as the further step that uses that state up takes a second or no time. Where r²SCAN+rVV10 has a by-product leave within that second, its calculated exit is the further step, and gives no range. By our own criterion the inhibitor stays where a lone molecule takes the layer's form within 100 s at 100 Pa, and then can't return to the gas within a second. A form that loses an H to a metal, or an acidic one to a bare metallic nitride's N or a metal's adsorbed O (whose hop to the metal is assumed), stays instead unless it's over 0.2 eV uphill in free energy, with that H adsorbed or gone as H₂ at 0.1 Pa, and always where we lack the H's energy. The layer is then taken to be complete, unless heat removes one of its molecules, or takes one over the top of a scission on a metal (other than a β hydrogen's), within a second, which may only thin it, and the precursor then has no rate. Nor has it where a form that wouldn't last crosses such a top, or loses one of two fragments other than H, sooner than it returns to the gas. Otherwise, where no form stays the surface is taken to be clean, though a few molecules may still break there, and where only another form does, whose layer wasn't calculated, the precursor has no rate. A layer is full by our own cut-off on what a further molecule gains, and a missing molecule's site is as it was before the inhibitor came. Further bonds, cross-links and reactions of a molecule's leftover ligands are left out, and only a few sorts of loss were searched. A form that has given off a by-product is assumed not to return, though on a hydroxylated oxide it might, by taking a neighbouring OH's proton.", "the_inhibitor's_fate": {"Ru(0001)": {"note": "These leave out a possible way of decomposing, which wasn't searched.", "r²SCAN+rVV10": ["thins or decomposes", "thins or decomposes", "thins or decomposes"], "rev-vdW-DF2": ["thins or decomposes", "thins or decomposes", "thins or decomposes"], "optB88-vdW": ["thins or decomposes", "thins or decomposes", "thins or decomposes"]}, "fluorinated Si₃N₄": {"r²SCAN+rVV10": ["doesn't stay", "doesn't stay", "doesn't stay"], "rev-vdW-DF2": ["doesn't stay", "doesn't stay", "doesn't stay"], "optB88-vdW": ["doesn't stay", "doesn't stay", "doesn't stay"], "HSE06-D3(BJ)": ["doesn't stay", "doesn't stay", "doesn't stay"], "ωB97M-V": ["doesn't stay", "doesn't stay", "doesn't stay"]}}, "log10_of_the_precursor's_uptake_on_Ru(0001)_over_that_on_fluorinated Si₃N₄": {"without the inhibitor": {"r²SCAN+rVV10": [14.8, 13.2, "11.6 to 13.6"], "rev-vdW-DF2": [15.3, 14.2, "11.9 to 14.7"], "optB88-vdW": [12.4, 11.8, "9.9 to 12.7"], "spread": [2.9, 2.4, 2.0]}}, "at_250_C": {"the inhibitor": "By r²SCAN+rVV10, on Ru(0001) the inhibitor thins or decomposes, and on fluorinated Si₃N₄ it doesn't stay. On Ru(0001) heat breaks up a better-held molecule of the layer in very roughly 10^-11 s (C₅H₁₄NSi* → CH₂* + C₄H₁₂NSi*, -0.7 eV), though its fragments may rejoin. What that leaves can differ from the calculated gap. On Ru(0001) H₂ removes a better-held molecule of the layer in about 10^-3 s (C₅H₁₄NSi* + H₂ → SiMe₃(NMe₂) + H*, +0.6 eV), which may only thin it, as it's crowded. What that leaves can differ from the calculated gap.", "without the inhibitor": "By r²SCAN+rVV10, on Ru(0001) the precursor binds by 4.2 eV and stays, and is assumed to be taken up at every collision, which is an upper limit, as any barrier on its way in is left out. On Ru(0001) its bound state already has a bond far longer than in the gas, and so is partly reacted. On fluorinated Si₃N₄ the precursor is taken up by reacting (N–H* + Ru(tmm)(CO)₃ → N–Ru(CO)₃(tmm·H)*), at about 10^-9 s⁻¹. On fluorinated Si₃N₄ that reaction may have an easier way than the one that is given, so the rate may be too low. Its calculated uptake is at least tenfold faster on Ru(0001) by all 3 methods."}}, "run_times": {"about": "Measured hours of all the calculations that this pair draws on, most of which other records share. A card is a GPU.", "programs": ["dft", "dft", "PET-MAD-S 1.6.0", "simple-dftd3 1.7"], "r²SCAN+rVV10": {"core_hours": 1692.38}, "rev-vdW-DF2": {"core_hours": 161.01}, "optB88-vdW": {"core_hours": 174.18}, "HSE06-D3(BJ)": {"core_hours": 44.34}, "ωB97M-V": {"core_hours": 100.06, "card_hours": 0.01}, "searches, and other runs": {"core_hours": 605.13, "card_hours": 0.25}}}